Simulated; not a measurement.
{"fragment": "Sc(C2H4)Br2", "formula": "ScC2H4Br2", "face": "Al₃Sc(111)", "about": "Part of a network of reactions for the thermal atomic layer deposition of Al3Sc on itself. The slab was cut from the crystal at rev-vdW-DF2's lattice (a = 4.094 Å), and is 7.3 Å thick, with its lowest 50% of atoms held and Al and Sc outermost. In rev-vdW-DF2 it had the lowest surface energy of 9 endings of 5 low-index faces that aren't polar, each in its smallest cell, at chemical potentials midway between those of the film's equilibria with its two neighbouring solids. In rev-vdW-DF2's tests of this slab with Cl, CO and an adatom, a finer k-mesh than the energies' moved an energy of adsorption by up to 0.03 eV (2.3%), a wider cell (where the site was the same) by 0.04 eV (2.8%), and more held layers by 0.11 eV (7.6%), where the percentages are of those energies' mean size.", "method": "Plane-wave PAW DFT. rev-vdW-DF2 made the structures and vibrations, from starts that learned potentials proposed, and r²SCAN+rVV10, optB88-vdW and RPBE are single points on those structures. optB88-vdW is close kin to rev-vdW-DF2, so their agreement shows little, and RPBE has no dispersion, so it binds large fragments too weakly. A star marks what is adsorbed. Each fragment is alone in its cell on a clean face, where a film that grows is crowded and rough. Energies are electronic, with no zero-point energy unless they say so. The slab is Al48Sc16, with its lowest 32 atoms held, in a cell of 1.16 nm² by 25 Å, with a dipole correction. Its k-mesh is 2×2 shifted for structures and 3×3 shifted for energies, which are extrapolated from a Gaussian smearing of 0.2 eV. Each energy had a search for lower electronic states. rev-vdW-DF2's also tested for a magnet, and the other methods have spin only where it found one. Free molecules and solids were relaxed in rev-vdW-DF2 too, in cells and meshes of their own, and each method has one cutoff for them and the slab. Atoms count as bonded within 1.22 times the sum of their covalent radii plus 0.1 Å, and hollows of different stacking aren't told apart. Wavenumbers are with the slab held still, so by the reduced mass the stretch of a bond to one of its atoms is too low, by up to about half where that atom is much the lighter.", "search": "The learned potential PET-MAD relaxed 112 starts, which were made by docking it at random sites. It then tried 96 changes to the lowest. Another learned potential relaxed 144 more starts. DFT relaxed 5 of the proposed structures.", "known_errors": ["Against 9 binding energies of H, O and small molecules on Ru, Rh and Ir, derived from measurements, the mean absolute error was 0.33 eV (29% of the mean size) in rev-vdW-DF2, 0.49 (43%) in r²SCAN+rVV10, 0.33 (29%) in optB88-vdW and 0.29 (25%) in RPBE. In rev-vdW-DF2, all of them were too strong. RPBE's error is mostly that of NH₃ and two alkanes, which it binds too weakly or not at all. In rev-vdW-DF2, 7 differences between them of over 0.2 eV (0.61 on average) were 25% off, and 100% had the right sign. So rev-vdW-DF2 missed our pass mark (0.2 eV and 25%, with differences under 50% off and 85% right in sign). Trends between faces are barely tested. No measured case had a halogen, a precursor or a large ligand, or was on Mo or a compound.", "In all 26 whole reactions that were checked against tabulated enthalpies (of metal halides, carbonyls and RuO₄), all four methods put the way from the gaseous precursor to the film too far uphill, by a mean 1.6 to 1.9 eV a molecule (47% to 57% of the mean size). Their spread doesn't show this error, and how it's shared among the steps is unknown.", "A random 75 early fragments were searched again, about three times as hard and from another seed. In rev-vdW-DF2 that found a state over 0.1 eV lower (3% of a mean formation energy) in 6 of them, by at most 0.8 eV. The larger ones among them had had about 50 to 65 starts on PET-MAD, where later ones have 112."], "formation_energy_eV": {"reaction": "Sc(solid) + 2 HBr(g) + 2 CH4(g) → Sc(C2H4)Br2* + 3 H2(g)", "rev-vdW-DF2": -3.72, "r²SCAN+rVV10": -3.89, "optB88-vdW": -3.95, "RPBE": -2.19, "range": "1.76 eV, 51% of their mean size (0.23 eV without RPBE)", "signs": "agree"}, "in_rev-vdW-DF2": {"bonded": "Sc to 3 Al and 1 Sc; Br to 1 Sc (×2); C to 1 Sc; H to 1 Sc; C to 1 Al and 1 Sc", "bonds_to_the_slab_Å": {"Sc1–Al(s)": [2.79, 2.82, 2.88], "Sc1–Sc(s)": [3.49], "Br2–Sc(s)": [2.79], "Br3–Sc(s)": [2.8], "C4–Sc(s)": [2.29], "H5–Sc(s)": [2.28], "C7–Al(s)": [2.17], "C7–Sc(s)": [2.52]}, "own_bonds_Å": {"Sc1–Br2": 2.64, "Sc1–Br3": 2.65, "Sc1–C4": 2.42, "C4–H5": 1.12, "C4–H6": 1.11, "C4–C7": 1.53, "C7–H8": 1.1, "C7–H9": 1.1}, "bader_charge_e": -1.12, "bader_charges_e": {"Sc1": 1.48, "Br2": -0.69, "Br3": -0.7, "C4": -0.52, "H5": -0.03, "H6": -0.01, "C7": -0.66, "H8": 0.0, "H9": 0.01}, "work_function_eV": {"clean": 4.43, "with_it": 4.39}, "d_band_centre_of_the_bonded_atoms_when_clean_eV": 1.95, "largest_move_of_a_slab_atom_Å": 0.4, "wavenumbers_cm-1": "37 40 66 84 95 102 146 159 188 235 240 266 311 385 431 629 864 909 983 1077 1171 1382 1393 2763 2842 2897 2948", "poses_and_their_eV_above_it_on_the_structures_mesh": [["Sc to 3 Al and 1 Sc; Br to 1 Sc (×2); C to 1 Sc; H to 1 Sc; C to 1 Al and 1 Sc", 0.0], ["Sc to 3 Al and 1 Sc; Br to 1 Sc (×2); C to 1 Sc; C to 1 Al and 1 Sc", 0.05], ["Sc to 3 Al; Br to 1 Sc (×2)", 0.12], ["Sc to 3 Al; Br to 1 Sc (×2); C to 1 Al and 1 Sc; H to 1 Sc; C to 1 Al", 0.18]], "structure_Å": "Sc1 0.00 0.00 1.88; Br2 -2.17 -1.24 2.75; Br3 2.22 -1.14 2.75; C4 -0.43 2.35 2.28; H5 0.40 3.10 2.36; H6 -0.46 1.92 3.30; C7 -1.76 3.02 1.94; H8 -1.91 3.99 2.44; H9 -2.57 2.35 2.28; Sc(s) -0.03 3.01 0.12; Al(s) 0.05 -2.00 -0.20; Al(s) -1.53 0.63 -0.37; Al(s) 1.65 0.75 -0.29; Sc(s) -2.78 -1.83 0.09; Sc(s) 2.88 -1.79 0.11; Al(s) -2.87 3.13 0.08"}, "run_times": ["a search for a fragment's poses with the learned potential PET-MAD (73 atoms): 463 s on 16 vCPUs (AMD EPYC).", "relaxations with a learned potential, and not DFT (73 atoms): 26 s on one shared H100.", "rev-vdW-DF2 relaxation of a slab, 6 runs (64 to 73 atoms): 17 to 180 s each on 16 vCPUs (AMD EPYC, Intel Xeon).", "rev-vdW-DF2 single point on a slab, with a search for lower electronic states, 3 runs (64 to 73 atoms): 14 to 266 s each on 16 vCPUs (AMD EPYC, Intel Xeon).", "r²SCAN+rVV10 single point on a slab, with a search for lower electronic states, 2 runs (64 to 73 atoms): 59 to 66 s each on 16 vCPUs (AMD EPYC).", "optB88-vdW single point on a slab, with a search for lower electronic states, 2 runs (64 to 73 atoms): 23 s each on 16 vCPUs (AMD EPYC).", "RPBE single point on a slab, with a search for lower electronic states, 2 runs (64 to 73 atoms): 12 to 52 s each on 16 vCPUs (AMD EPYC).", "rev-vdW-DF2 force constants of an adsorbate by finite differences in the DFT code, 2 runs (73 atoms): 502 to 517 s each on 16 vCPUs (AMD EPYC, Intel Xeon)."]}